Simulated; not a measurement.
{"material": "Pd(111) on CdF₂(110) (fluorite structure)", "family": "metal films on oxides and halides", "design": {"metal": "Pd(111)", "substrate": "CdF2(110)"}, "interface": "Pd(111) on CdF₂(110) (fluorite structure)", "metal_structure": "fcc", "model": "A clean film on a clean face, at 0 K. It is strained to a common cell with at least six of its atoms to a layer, and never to a smaller one or a multiple of that, even where the two lattices match, so it usually meets the face at many different sites. The work of adhesion is the work to part them, or twice the metal's surface energy if that is less. The contact angle follows from it by the Young–Dupré equation.", "method": "r²SCAN+rVV10 with PAW at 450 eV, in the DFT code. The learned potential PET-MAD searched for the face's reconstruction and the film's placing, and DFT relaxed the lowest that it found, with the ceramic's lower half held and the film's outer layers rigid. There is no dipole correction. Each material's crystal and surface energy, and an insulator's band edges, were calculated once beforehand, and aren't among this design's timed runs.", "check_against_measurements": {"summary": "The work of adhesion was compared with published wetting, mostly read at second hand (Harding 1970, Ogino 1973, Li 1992, Gladkikh 2015, and others). Nearly all is of liquid drops, whose works were divided by 0.78, the median ratio of the liquids' measured tensions to the calculated surface energies. On 46 pairs, changes were 0.73 J/m² off, against 0.84 for predicting none, but changes of substrate alone were no better than predicting none, and Fe, Co and Ni on silica came out about 1 J/m² too low. So the least change is supported only for a change of metal. A single contact angle, fitted to all pairs, does better, at 0.60. Pairs that reacted in the laboratory were left out, though some are allowed here, such as Ti on MgO. The angle was not scored, and the height and the barrier are unchecked. Three pairs that were found later, on Y₂O₃ and BaTiO₃, were missed by 0.4 to 0.6 J/m², and leave those figures nearly as they are. Only 16 of the listed crystals were compared, so the rest are unchecked, as are films of Sb, Bi and compounds.", "properties": {"work of adhesion": {"bar": "missed, with an error in a change of 0.73 J/m² where at most 0.45 was allowed, and 73% of signs right where 80% were needed", "least_change_taken_as_resolved": "0.8 J/m²"}}, "failed": {"a work of adhesion's change between two substrates": "an error in a change of 0.68 J/m², against a bar of 0.45 and 0.60 for predicting no change"}}, "work_of_adhesion_J_per_m2": 1.06, "work_to_part_J_per_m2": 1.06, "work_to_part_before_sides_relax_J_per_m2": 1.14, "work_to_part_by_PET_MAD_J_per_m2": 0.84, "given_back_as_sides_relax_J_per_m2": {"film": 0.02, "ceramic": 0.06}, "contact_angle_degrees": 116, "metal_surface_energy_J_per_m2": 1.89, "ceramic_surface_energy_mean_of_both_faces_J_per_m2": 0.84, "first_layer_above_highest_ceramic_atom_angstrom": 2.37, "first_layer_to_nearest_ceramic_atom": {"Pd–F": {"least_angstrom": 2.38, "mean_angstrom": 2.73, "film_atoms": 16, "film_atoms_near_the_least": 9, "near_means_within_angstrom": 0.35}, "Pd–Cd": {"least_angstrom": 2.69, "mean_angstrom": 3.11, "film_atoms": 16, "film_atoms_near_the_least": 7, "near_means_within_angstrom": 0.35}}, "in_the_top_angstrom_of_a_cell_of_the_bare_face": "2 F and 1 Cd", "area_angstrom2": 101.7, "film_principal_strains": [-0.0052, -0.0253], "angle_as_laid_between_film_shortest_in_plane_bond_and_face_shortest_repeat_degrees": 29.5, "k_mesh": [5, 2, 1], "electron_barrier_with_HSE06_edges_eV": 1.44, "ceramic_HSE06_gap_on_its_mesh_eV": 5.28, "barrier_range_over_the_middle_atoms_eV": 0.18, "barrier_definition": "The bulk's HSE06 conduction edge, lined up on the electrostatic potential at the slab's middle atoms, less the slab's r²SCAN+rVV10 Fermi level. The range is the span of those atoms' line-ups. That span is between single sites of a thin, relaxed slab, and isn't the mean's error. In 173 test designs the innermost atoms alone moved the mean by at most about 0.25 eV.", "bulk_HSE06_and_r2SCAN_edges_seconds_on_16_CPUs": 9, "crystals": ["CdF₂ is indexed in Fm-3m, with a = 5.364 Å, as DFT relaxed it. It started from the Crystallography Open Database's entry 9009006, which PET-MAD relaxed first."], "structure_relaxed_by_PET_MAD": {"cell_angstrom": [[0.0, 5.364, 0.0], [-18.966, 0.0, 0.0], [0.0, 0.0, 27.914]], "elements": ["F", "F", "F", "F", "F", "F", "F", "F", "F", "F", "Cd", "Cd", "Cd", "Cd", "Cd", "F", "F", "F", "F", "F", "F", "F", "F", "F", "F", "Cd", "Cd", "Cd", "Cd", "Cd", "F", "F", "F", "F", "F", "F", "F", "F", "F", "F", "Cd", "Cd", "Cd", "Cd", "Cd", "F", "F", "F", "F", "F", "F", "F", "F", "F", "F", "Cd", "Cd", "Cd", "Cd", "Cd", "F", "F", "F", "F", "F", "F", "F", "F", "F", "F", "Cd", "Cd", "Cd", "Cd", "Cd", "Pd", "Pd", "Pd", "Pd", "Pd", "Pd", "Pd", "Pd", "Pd", "Pd", "Pd", "Pd", "Pd", "Pd", "Pd", "Pd", "Pd", "Pd", "Pd", "Pd", "Pd", "Pd", "Pd", "Pd", "Pd", "Pd", "Pd", "Pd", "Pd", "Pd", "Pd", "Pd", "Pd", "Pd", "Pd", "Pd", "Pd", "Pd", "Pd", "Pd", "Pd", "Pd", "Pd", "Pd", "Pd", "Pd", "Pd", "Pd", "Pd", "Pd", "Pd", "Pd", "Pd", "Pd", "Pd", "Pd", "Pd", "Pd", "Pd", "Pd", "Pd", "Pd", "Pd", "Pd"], "positions_angstrom": [[-13.277, 4.088, 5.5], [-9.483, 4.088, 5.5], [-5.69, 4.088, 5.5], [-1.897, 4.088, 5.5], [-17.07, 4.088, 5.5], [-13.277, 1.272, 5.5], [-9.484, 1.272, 5.5], [-5.691, 1.272, 5.5], [-1.898, 1.272, 5.5], [-17.07, 1.272, 5.5], [-15.174, 5.362, 5.67], [-11.38, 5.362, 5.67], [-7.587, 5.362, 5.67], [-3.794, 5.362, 5.67], [-0.001, 5.362, 5.67], [-15.173, 1.361, 7.457], [-11.38, 1.361, 7.457], [-7.587, 1.361, 7.457], [-3.794, 1.361, 7.457], [-0.0, 1.361, 7.457], [-15.173, 4.0, 7.458], [-11.38, 4.0, 7.458], [-7.587, 4.0, 7.458], [-3.794, 4.0, 7.458], [-0.0, 4.0, 7.458], [-13.277, 2.681, 7.365], [-9.483, 2.681, 7.365], [-5.69, 2.681, 7.365], [-1.897, 2.681, 7.365], [-17.07, 2.681, 7.365], [-13.276, 4.023, 9.329], [-9.483, 4.023, 9.329], [-5.69, 4.023, 9.329], [-1.897, 4.023, 9.329], [-17.07, 4.023, 9.329], [-13.276, 1.341, 9.329], [-9.483, 1.341, 9.329], [-5.69, 1.341, 9.329], [-1.897, 1.341, 9.329], [-17.07, 1.341, 9.329], [-15.173, 0.0, 9.329], [-11.38, 0.0, 9.329], [-7.586, 0.0, 9.329], [-3.793, 0.0, 9.329], [0.0, 0.0, 9.329], [-15.173, 1.379, 11.259], [-11.39, 1.36, 11.237], [-7.582, 1.33, 11.254], [-3.798, 1.326, 11.25], [0.012, 1.352, 11.24], [-15.172, 4.044, 11.26], [-11.381, 4.025, 11.239], [-7.584, 3.998, 11.259], [-3.794, 3.991, 11.252], [0.002, 4.02, 11.242], [-13.274, 2.712, 11.225], [-9.484, 2.675, 11.232], [-5.69, 2.652, 11.227], [-1.894, 2.666, 11.232], [-17.072, 2.708, 11.224], [-13.276, 4.147, 13.19], [-9.538, 3.981, 13.222], [-5.685, 3.894, 13.237], [-1.846, 3.955, 13.224], [-17.062, 4.137, 13.189], [-13.24, 1.459, 13.235], [-9.47, 1.3, 13.181], [-5.684, 1.196, 13.186], [-1.912, 1.274, 13.177], [-17.107, 1.448, 13.233], [-15.17, 5.429, 13.056], [-11.373, 5.389, 13.042], [-7.603, 5.325, 13.06], [-3.774, 5.313, 13.052], [-0.009, 5.374, 13.047], [-8.047, 4.638, 15.68], [-24.64, 3.349, 15.518], [-12.791, 4.581, 15.57], [-10.396, 3.291, 15.518], [-8.047, 7.33, 15.583], [-24.641, 6.036, 15.564], [-17.517, 4.623, 15.554], [-15.159, 3.27, 15.609], [-12.788, 7.269, 15.519], [-10.393, 5.979, 15.611], [-22.269, 4.669, 15.674], [-19.917, 3.344, 15.528], [-17.522, 7.313, 15.505], [-15.159, 5.962, 15.709], [-22.272, 7.362, 15.582], [-19.918, 6.029, 15.625], [-8.877, 6.003, 17.924], [-25.462, 4.675, 17.886], [-13.605, 5.972, 17.907], [-11.252, 4.652, 17.855], [-8.891, 3.31, 17.911], [-25.48, 7.362, 17.858], [-18.356, 5.96, 17.853], [-15.997, 4.621, 17.917], [-13.624, 3.285, 17.883], [-11.262, 7.346, 17.836], [-23.106, 6.004, 17.894], [-20.721, 4.645, 17.917], [-18.373, 3.272, 17.82], [-16.004, 7.316, 17.912], [-23.114, 3.309, 17.887], [-20.737, 7.336, 17.9], [-9.7, 7.33, 20.167], [-7.33, 5.988, 20.167], [-14.442, 7.33, 20.167], [-12.071, 5.988, 20.167], [-9.7, 4.647, 20.167], [-7.33, 3.306, 20.167], [-19.183, 7.33, 20.167], [-16.813, 5.988, 20.167], [-14.442, 4.647, 20.167], [-12.071, 3.306, 20.167], [-23.925, 7.33, 20.167], [-21.554, 5.988, 20.167], [-19.183, 4.647, 20.167], [-16.813, 3.306, 20.167], [-23.925, 4.647, 20.167], [-21.554, 3.306, 20.167], [-8.12, 4.647, 22.414], [-24.715, 3.306, 22.414], [-12.861, 4.647, 22.414], [-10.49, 3.306, 22.414], [-8.12, 7.33, 22.414], [-24.715, 5.988, 22.414], [-17.603, 4.647, 22.414], [-15.232, 3.306, 22.414], [-12.861, 7.33, 22.414], [-10.49, 5.988, 22.414], [-22.344, 4.647, 22.414], [-19.974, 3.306, 22.414], [-17.603, 7.33, 22.414], [-15.232, 5.988, 22.414], [-22.344, 7.33, 22.414], [-19.974, 5.988, 22.414]]}, "structure_relaxed_by_DFT": {"cell_angstrom": [[0.0, 5.364, 0.0], [-18.966, 0.0, 0.0], [0.0, 0.0, 27.914]], "elements": ["F", "F", "F", "F", "F", "F", "F", "F", "F", "F", "Cd", "Cd", "Cd", "Cd", "Cd", "F", "F", "F", "F", "F", "F", "F", "F", "F", "F", "Cd", "Cd", "Cd", "Cd", "Cd", "F", "F", "F", "F", "F", "F", "F", "F", "F", "F", "Cd", "Cd", "Cd", "Cd", "Cd", "F", "F", "F", "F", "F", "F", "F", "F", "F", "F", "Cd", "Cd", "Cd", "Cd", "Cd", "F", "F", "F", "F", "F", "F", "F", "F", "F", "F", "Cd", "Cd", "Cd", "Cd", "Cd", "Pd", "Pd", "Pd", "Pd", "Pd", "Pd", "Pd", "Pd", "Pd", "Pd", "Pd", "Pd", "Pd", "Pd", "Pd", "Pd", "Pd", "Pd", "Pd", "Pd", "Pd", "Pd", "Pd", "Pd", "Pd", "Pd", "Pd", "Pd", "Pd", "Pd", "Pd", "Pd", "Pd", "Pd", "Pd", "Pd", "Pd", "Pd", "Pd", "Pd", "Pd", "Pd", "Pd", "Pd", "Pd", "Pd", "Pd", "Pd", "Pd", "Pd", "Pd", "Pd", "Pd", "Pd", "Pd", "Pd", "Pd", "Pd", "Pd", "Pd", "Pd", "Pd", "Pd", "Pd"], "positions_angstrom": [[-13.277, 4.088, 5.5], [-9.483, 4.088, 5.5], [-5.69, 4.088, 5.5], [-1.897, 4.088, 5.5], [-17.07, 4.088, 5.5], [-13.277, 1.272, 5.5], [-9.484, 1.272, 5.5], [-5.691, 1.272, 5.5], [-1.898, 1.272, 5.5], [-17.07, 1.272, 5.5], [-15.174, 5.362, 5.67], [-11.38, 5.362, 5.67], [-7.587, 5.362, 5.67], [-3.794, 5.362, 5.67], [-0.001, 5.362, 5.67], [-15.173, 1.361, 7.457], [-11.38, 1.361, 7.457], [-7.587, 1.361, 7.457], [-3.794, 1.361, 7.457], [-0.0, 1.361, 7.457], [-15.173, 4.0, 7.458], [-11.38, 4.0, 7.458], [-7.587, 4.0, 7.458], [-3.794, 4.0, 7.458], [-0.0, 4.0, 7.458], [-13.277, 2.681, 7.365], [-9.483, 2.681, 7.365], [-5.69, 2.681, 7.365], [-1.897, 2.681, 7.365], [-17.07, 2.681, 7.365], [-13.276, 4.023, 9.329], [-9.483, 4.023, 9.329], [-5.69, 4.023, 9.329], [-1.897, 4.023, 9.329], [-17.07, 4.023, 9.329], [-13.276, 1.341, 9.329], [-9.483, 1.341, 9.329], [-5.69, 1.341, 9.329], [-1.897, 1.341, 9.329], [-17.07, 1.341, 9.329], [-15.173, 0.0, 9.329], [-11.38, 0.0, 9.329], [-7.586, 0.0, 9.329], [-3.793, 0.0, 9.329], [0.0, 0.0, 9.329], [-15.173, 1.353, 11.239], [-11.392, 1.344, 11.218], [-7.583, 1.338, 11.218], [-3.799, 1.337, 11.212], [0.016, 1.341, 11.218], [-15.174, 4.026, 11.213], [-11.376, 4.021, 11.21], [-7.58, 4.015, 11.233], [-3.798, 4.012, 11.23], [-0.003, 4.02, 11.215], [-13.273, 2.696, 11.247], [-9.484, 2.675, 11.248], [-5.69, 2.665, 11.251], [-1.894, 2.673, 11.246], [-17.073, 2.695, 11.248], [-13.277, 4.094, 13.098], [-9.521, 3.989, 13.15], [-5.688, 3.937, 13.186], [-1.862, 3.988, 13.155], [-17.063, 4.1, 13.107], [-13.246, 1.401, 13.18], [-9.476, 1.299, 13.113], [-5.686, 1.236, 13.111], [-1.906, 1.3, 13.1], [-17.101, 1.404, 13.18], [-15.168, 5.382, 13.054], [-11.376, 5.365, 13.055], [-7.601, 5.346, 13.064], [-3.776, 5.345, 13.055], [-0.01, 5.365, 13.061], [-8.054, 4.64, 15.652], [-24.647, 3.328, 15.487], [-12.8, 4.62, 15.555], [-10.411, 3.303, 15.489], [-8.057, 7.332, 15.541], [-24.647, 6.015, 15.545], [-17.525, 4.638, 15.54], [-15.169, 3.298, 15.553], [-12.8, 7.308, 15.495], [-10.408, 5.993, 15.589], [-22.277, 4.653, 15.642], [-19.92, 3.324, 15.504], [-17.526, 7.326, 15.48], [-15.166, 5.987, 15.674], [-22.28, 7.345, 15.534], [-19.918, 6.014, 15.607], [-8.877, 6.001, 17.879], [-25.457, 4.661, 17.85], [-13.601, 5.982, 17.868], [-11.248, 4.648, 17.826], [-8.893, 3.304, 17.864], [-25.48, 7.35, 17.82], [-18.351, 5.979, 17.826], [-15.998, 4.632, 17.871], [-13.626, 3.295, 17.841], [-11.262, 7.345, 17.81], [-23.106, 6.001, 17.852], [-20.721, 4.645, 17.876], [-18.373, 3.288, 17.795], [-16.007, 7.333, 17.863], [-23.117, 3.302, 17.845], [-20.741, 7.339, 17.857], [-9.697, 7.33, 20.122], [-7.326, 5.989, 20.122], [-14.438, 7.33, 20.122], [-12.068, 5.989, 20.122], [-9.697, 4.648, 20.122], [-7.326, 3.306, 20.122], [-19.18, 7.33, 20.122], [-16.809, 5.989, 20.122], [-14.438, 4.648, 20.122], [-12.068, 3.306, 20.122], [-23.921, 7.33, 20.122], [-21.551, 5.989, 20.122], [-19.18, 4.648, 20.122], [-16.809, 3.306, 20.122], [-23.921, 4.648, 20.122], [-21.551, 3.306, 20.122], [-8.116, 4.648, 22.368], [-24.712, 3.306, 22.368], [-12.858, 4.648, 22.368], [-10.487, 3.306, 22.368], [-8.116, 7.33, 22.368], [-24.712, 5.989, 22.368], [-17.599, 4.648, 22.368], [-15.228, 3.306, 22.368], [-12.858, 7.33, 22.368], [-10.487, 5.989, 22.368], [-22.341, 4.648, 22.368], [-19.97, 3.306, 22.368], [-17.599, 7.33, 22.368], [-15.228, 5.989, 22.368], [-22.341, 7.33, 22.368], [-19.97, 5.989, 22.368]]}, "run_times": ["search of a film's placings with PET-MAD (139 atoms): 56 s on 16 vCPUs (AMD EPYC).", "r²SCAN+rVV10 relaxation of a slab, 5 runs (64 to 139 atoms): 41 to 688 s each on 16 vCPUs (AMD EPYC).", "r²SCAN+rVV10 levels of a slab (139 atoms): 154 s on 16 vCPUs (AMD EPYC)."]}